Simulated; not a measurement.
{"material": "A monolayer of SnSe, of SnS's type, at −2% strain along x (with y held)", "series": ["A monolayer of SnSe: the strain along x (with y held) changes"], "method": "Plane-wave PAW DFT in VASP, with static nuclei and a dipole correction, for a free-standing layer. It's relaxed in r²SCAN+rVV10 at 500 eV and 10×10 k-points, and everything is relaxed again in each of r²SCAN, PBEsol and LDA. The strain is from each method's own relaxed lattice (positive is tensile), and is held. No larger cell was tried, so an antipolar or other form could lie lower. HSE06 gives single points on the r²SCAN+rVV10 structures, at 350 eV and 8×8 k-points. Levels are generalised Kohn–Sham ones, on the mesh and the lines of symmetry, or for HSE06 on its mesh and at the main method's edges and valleys. Spin–orbit coupling is left out unless it's named, and starts with spin were tried in r²SCAN+rVV10. The layer's type of structure is assumed, and it may never have been made in that form. The polar form is tested by shaking it and relaxing it again without symmetry, in one cell. A reversal is the same in every cell, on the polar form's lattice. Its path is a climbing-image elastic band without symmetry, by way of the lowest of several forms that lie midway between the polarities. Any other of those that lies under that band's top gets a band too, and the lowest top, to within 1%, is the barrier. It's tested for a lower way beside it, by its curvatures or, if it's a midway form, by a shake. HSE06's barrier is only the highest of its energies at the summits and wells of r²SCAN+rVV10's path, and not its own saddle's. Real layers switch by nuclei and moving walls, so the barrier gives no coercive field or Curie temperature. The FFT grids are set by hand, so that compared runs share them, and VASP warns wherever one is under its accurate size.", "definitions": "The layer has two puckered planes, in a rectangular cell of 4 atoms. Its polar shift is the metals' along x (armchair), against the chalcogens that they face across the layer. The polarisation is the dipole per area, from Berry phases on the straight way from no shift, and the effective charge is a metal's share of that dipole over the shift. The barrier is the top of the path over the polar form, with that form's lattice held.", "known_errors": ["Against measurements, r²SCAN+rVV10's mean absolute error, as a share of their mean, is 0.4% for lattice constants (16 values; 8% in changes between like cases, with 15 of 16 the right way; mark met); 21% for polar displacements in the types of NbOI₂ and CuInP₂S₆ (8 values, mostly too low; 33% in changes between like cases, with 5 of 5 the right way; mark missed); 5% for the metals' pairing in NbOI₂'s type (3 values, mostly too high; 16% in changes between like cases, with 3 of 3 the right way; mark met); and it's right on whether one cell is polar, antipolar or centred for 17 of 17 compounds (mark met). The marks are our own, and were set beforehand. Nearly all those measurements are of bulk crystals, and some at room temperature. They don't include the lattices of SnS, SnSe, GeS or GeSe, on which the methods differ far more.", "Polarisations and barriers weren't checked against measurements. In an early sample of these monolayers, r²SCAN+rVV10's barriers differ from the RPA's by 4.6% (4 cases, mostly above, and 8% at worst). A barrier depends steeply on the lattice. Repeats with other shakes and four times the search found no lower form, and moved the relaxed barriers by up to 0.2 meV a cell in SnS, GeSe and In₂Se₃, and 2.5 meV (0.9%) in CuInP₂S₆.", "In an early sample, Quantum ESPRESSO differs from VASP by 0.1% (2 cases, mostly below, and 0.8% at worst) in the polarisation, and 3.0% (2 cases, and 47% at worst) in the barrier. Each such percentage is the sum of the differences' sizes over the sum of the values'. A later case can differ by more than the sample's worst.", "Band edges and gaps weren't checked against measurements. These methods' gaps, HSE06's included, are usually under a free layer's quasiparticle gap."], "verdict": {"r²SCAN+rVV10": "The polar form is a local minimum.", "r²SCAN": "The polar form is a local minimum.", "PBEsol": "It has no polar well of 0.1 meV a cell or more.", "LDA": "It has no polar well of 0.1 meV a cell or more.", "methods_agree_on_whether_it_has_a_stable_polar_form": "no"}, "form_relaxed_from_a_polar_start": {"r²SCAN+rVV10": {"lattice_A": [4.392, 4.176], "thickness_A": 2.94, "polar_shift_A": 0.305}, "r²SCAN": {"lattice_A": [4.516, 4.158], "thickness_A": 2.93, "polar_shift_A": 0.387}, "PBEsol": {"lattice_A": [4.152, 4.237], "thickness_A": 2.72, "polar_shift_A": -0.001}, "LDA": {"lattice_A": [4.113, 4.198], "thickness_A": 2.73, "polar_shift_A": -0.001}, "r²SCAN+rVV10_bonds_A": ["Sn: 1 Se at 2.69, 2 Se at 2.83, 2 Se at 3.27"], "tension_along_x_and_y_N_per_m": {"r²SCAN+rVV10": [-0.41, -0.42], "r²SCAN": [-0.33, -0.39], "PBEsol": [-1.12, -0.67], "LDA": [-1.18, -0.73]}, "polarisation_pC_per_m": {"r²SCAN+rVV10": 271.0, "r²SCAN": 322.0, "HSE06": 269.0}, "effective_charge_e": {"r²SCAN+rVV10": 5.1, "r²SCAN": 4.9, "HSE06": 5.0}, "gap_eV": {"r²SCAN+rVV10": 1.328, "r²SCAN": 1.398, "PBEsol": 0.432, "PBEsol with spin–orbit coupling": 0.396, "LDA": 0.411, "HSE06": 1.554}, "valence_and_conduction_edges_against_the_vacuum_above_eV": {"r²SCAN+rVV10": [-4.549, -3.221], "r²SCAN": [-4.63, -3.232], "PBEsol": [-3.977, -3.545], "PBEsol with spin–orbit coupling": [-3.975, -3.58], "LDA": [-4.109, -3.698], "HSE06": [-4.649, -3.095]}, "their_places": {"r²SCAN+rVV10": ["0.78 of the way from Γ to X", "0.80 of the way from Γ to Y"], "PBEsol with spin–orbit coupling": ["0.84 of the way from Γ to Y", "0.84 of the way from Γ to X"], "HSE06": ["0.78 of the way from Γ to X", "0.80 of the way from Γ to Y"]}}, "other_forms'_energies_on_that_lattice_meV_per_cell": {"with no polar shift": {"r²SCAN+rVV10": 41.61, "r²SCAN": 98.06, "PBEsol": 0.0, "LDA": 0.0, "HSE06": 36.0}, "with the shift turned along y": {"r²SCAN+rVV10": 37.33, "r²SCAN": 90.78}, "with the cell's two metals shifted opposite ways": {"r²SCAN+rVV10": 40.72, "r²SCAN": 70.63, "PBEsol": "relaxes to no shift", "LDA": "relaxes to no shift"}, "relaxed from a start with the two planes slid opposite ways, and the metals close together between the chalcogens": {"r²SCAN+rVV10": 259.69, "r²SCAN": 212.28, "PBEsol": 354.93, "LDA": 367.41}}, "reversal_with_the_lattice_held": {"barrier_meV_per_cell": {"r²SCAN+rVV10": 37.33, "r²SCAN": 80.2, "HSE06": 33.41}, "methods_agree_that_the_top_is_above_the_polar_form": "yes", "route": {"r²SCAN+rVV10": "By the form with the shift turned along y, which is its top to within 0.5 meV.", "r²SCAN": "By the form with the cell's two metals shifted opposite ways, with a top on each side of that."}, "r²SCAN+rVV10_path": {"note": "The second half is the first one's image.", "distance_over_all_atoms_A": [0.0, 0.08, 0.17, 0.24, 0.36, 0.42], "energy_meV_per_cell": [0.0, 3.9, 17.4, 27.5, 37.1, 37.3], "polar_shift_A": [0.3, 0.26, 0.19, 0.14, 0.04, 0.0], "bonds_at_the_top_A": ["Sn: 1 Se at 2.68, 2 Se at 2.92, 2 Se at 3.16"], "largest_force_left_at_the_top_eV_per_A": 0.003}}, "r²SCAN+rVV10_structure_relaxed_from_a_polar_start": {"cell_A": [[4.3917, 0.0, 0.0], [0.0, 4.1758, 0.0], [0.0, 0.0, 17.0]], "fractional_positions": {"Sn": "0.0801 0.0000 0.5865; 0.5801 0.5000 0.4135", "Se": "0.5107 0.5000 0.5710; 0.0107 0.0000 0.4290"}}, "run_times": ["r²SCAN+rVV10 relaxation in VASP, 9 runs (4 atoms): 242 to 1,098 s each on 16 vCPUs (AMD EPYC, Intel Xeon).", "r²SCAN+rVV10 single point and bands in VASP (4 atoms): 111 s on 32 vCPUs (AMD EPYC).", "r²SCAN+rVV10 elastic band in VASP (4 atoms): 765 s on 32 vCPUs (AMD EPYC).", "r²SCAN+rVV10 Berry phases in VASP (4 atoms): 363 s on 32 vCPUs (AMD EPYC).", "r²SCAN relaxation in VASP, 8 runs (4 atoms): 335 to 687 s each on 16 vCPUs (AMD EPYC, Intel Xeon).", "r²SCAN single point and bands in VASP (4 atoms): 73 s on 32 vCPUs (AMD EPYC).", "r²SCAN elastic band in VASP, 2 runs (4 atoms): 416 to 1,854 s each on 32 vCPUs (AMD EPYC).", "r²SCAN Berry phases in VASP (4 atoms): 303 s on 32 vCPUs (AMD EPYC).", "PBEsol relaxation in VASP, 5 runs (4 atoms): 52 to 480 s each on 8 vCPUs (AMD EPYC, Intel Xeon).", "PBEsol single point and bands in VASP (4 atoms): 71 s on 16 vCPUs (AMD EPYC).", "PBEsol single point and bands with spin–orbit coupling in VASP (4 atoms): 223 s on 32 vCPUs (AMD EPYC).", "PBEsol relaxation in VASP (4 atoms): 187 s on 16 vCPUs (Intel Xeon).", "LDA relaxation in VASP, 5 runs (4 atoms): 67 to 370 s each on 8 vCPUs (AMD EPYC, Intel Xeon).", "LDA single point and bands in VASP (4 atoms): 64 s on 16 vCPUs (AMD EPYC).", "LDA relaxation in VASP (4 atoms): 300 s on 16 vCPUs (AMD EPYC).", "HSE06 single point in VASP, 3 runs (4 atoms): 602 to 895 s each on 32 vCPUs (AMD EPYC).", "r²SCAN+rVV10 single points with spin in VASP, 2 runs (4 atoms): 436 to 450 s each on 16 vCPUs (AMD EPYC).", "HSE06 Berry phases in VASP (4 atoms): 1,305 s on 16 vCPUs (AMD EPYC)."]}